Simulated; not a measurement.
{"material": "amorphous Hf₄₂Te₅₈ oxide", "nominal_atomic_percent": {"Hf": 14.0, "O": 66.67, "Te": 19.33}, "how_its_cells_were_made": "The learned potential PET-MAD-S 1.6 cooled 6 melts of about 100 atoms (starting temperature 4000 to 4400 K) at 87 to 97 K/ps, with its pressure corrected to DFT's, to 45% of their starting temperature, and then to 300 K in a few ps. VASP, in r²SCAN+rVV10 without spin, then relaxed each glass's atoms and volume at 0 K. Springs kept the hot anions from pairing. So fast a quench leaves more disorder than a real glass has, and the composition may really crystallise or unmix.", "cell": "Number 5 of 6. One cell's values scatter about the glass's.", "atoms_in_the_cell": {"Hf": 14, "O": 66, "Te": 19}, "structure": {"method": "A learned potential's quench, last relaxed in r²SCAN+rVV10 by our DFT code.", "cubic_cell_side_angstrom": 11.38, "positions_angstrom": {"Hf": [[7.73, 6.86, 3.45], [2.24, 4.76, 6.28], [7.48, 11.1, 0.56], [3.48, 5.94, 9.08], [10.36, 0.7, 2.19], [2.71, 4.78, 3.0], [2.0, 1.79, 1.05], [7.44, 2.54, 1.97], [5.22, 6.29, 5.44], [7.5, 3.19, 6.78], [0.83, 5.43, 0.65], [5.02, 3.05, 4.81], [10.59, 4.91, 7.05], [4.17, 0.8, 7.04]], "O": [[3.72, 9.67, 3.04], [10.24, 10.16, 2.89], [7.28, 2.78, 8.73], [3.93, 4.81, 4.71], [2.21, 1.22, 7.97], [7.84, 6.9, 10.15], [9.53, 2.76, 2.06], [4.47, 4.26, 2.09], [7.49, 8.95, 3.15], [10.22, 5.93, 10.98], [6.81, 9.02, 8.79], [1.61, 5.69, 10.13], [5.82, 10.15, 1.35], [8.68, 8.94, 6.85], [8.32, 5.04, 7.33], [4.74, 9.75, 10.27], [0.83, 9.84, 10.28], [10.29, 4.05, 8.85], [5.97, 1.27, 1.11], [10.6, 5.69, 5.02], [4.59, 0.95, 9.08], [9.73, 9.94, 9.2], [4.42, 5.0, 10.69], [5.9, 10.89, 7.06], [6.47, 2.47, 3.63], [11.18, 3.59, 11.34], [9.49, 3.32, 6.01], [1.87, 6.19, 4.62], [3.83, 5.92, 7.02], [2.73, 7.86, 9.52], [9.62, 10.99, 0.33], [0.37, 0.69, 0.58], [0.87, 1.45, 2.83], [3.3, 2.47, 5.92], [1.45, 3.71, 4.41], [5.72, 2.06, 6.42], [8.13, 6.82, 1.46], [5.22, 7.0, 8.95], [5.84, 6.4, 3.52], [6.21, 4.44, 5.77], [9.88, 6.92, 7.57], [7.66, 9.18, 11.33], [6.75, 4.11, 0.76], [3.38, 0.34, 1.2], [0.3, 8.29, 5.73], [7.26, 6.93, 5.62], [0.97, 5.91, 7.26], [4.64, 8.28, 5.37], [10.06, 1.2, 4.31], [9.48, 7.91, 4.25], [0.71, 3.44, 6.85], [2.31, 6.21, 1.82], [10.94, 5.4, 2.35], [3.38, 10.32, 7.83], [1.78, 3.74, 1.53], [8.41, 4.84, 3.41], [6.89, 0.2, 9.92], [10.51, 10.67, 6.22], [0.69, 7.56, 0.37], [8.3, 1.2, 6.53], [2.44, 2.2, 10.53], [3.72, 11.17, 5.29], [2.9, 3.98, 8.32], [3.35, 2.22, 3.38], [7.97, 1.91, 11.27], [8.23, 0.55, 2.26]], "Te": [[5.37, 5.38, 0.91], [7.41, 10.68, 8.06], [9.59, 4.17, 10.57], [1.86, 1.85, 4.54], [5.91, 8.18, 10.27], [10.16, 1.38, 6.16], [8.98, 7.71, 0.04], [4.81, 11.33, 2.37], [10.84, 11.16, 10.24], [10.6, 9.06, 7.27], [6.33, 2.08, 10.22], [0.89, 7.69, 9.91], [3.37, 10.87, 9.61], [3.25, 9.39, 4.84], [10.14, 4.09, 3.48], [7.95, 6.95, 7.47], [0.21, 7.15, 4.22], [1.54, 2.73, 8.88], [8.87, 9.75, 4.13]]}}, "density": {"method": "The volume that VASP's r²SCAN+rVV10 gave after the learned potential's quench.", "known_error": "It was 4% from the measured density (root mean square) in 45 oxide glasses and dense films.", "g_per_cm3": 6.74}, "thermal_conductivity": {"method": "Calculated by the harmonic theory of Allen and Feldman, in r²SCAN+rVV10 without spin, by our plane-wave PAW DFT code. That relaxed the cell's atoms again at its volume, to 0.003 eV/Å, and found its force constants by perturbation theory, at 500 eV and Γ. They were interpolated to 4×4×4 wavevectors, with the long-ranged forces of the Born charges. A mode's diffusivity sums its couplings to the others by the heat flux, and we gave that sum's delta function a Gaussian's standard deviation of 0.99 meV, which is four spacings of the lower half of the modes. The modes have Bose–Einstein statistics, and the structure is frozen at every temperature. Anharmonicity, the long free paths of sound waves, any electrons' heat and a film's interfaces are left out.", "known_error": "It usually reads low, and it failed its check on films. For about 55 bulk oxide glasses at room temperature, it gave a median 0.8 of the measured value, and 0.65 to 1.1 for eight in ten. About a quarter of those were measured as diffusivities, which we multiplied by our own heat capacities. For 19 oxide and nitride films the median was 0.8 too, but that range was 0.5 to 1.6, and it predicted the changes between one laboratory's films no better than assuming none. In–Zn and In–Ga–Zn oxides read 0.45 to 0.75, and no oxide of Hf or Zr could be checked. Other temperatures are nearly unchecked, and the cold values can be much lower still, as Si₃N₄'s was at 100 K.", "at_300_k_w_per_m_k": 0.615, "along_x_y_and_z_at_300_k_w_per_m_k": [0.584, 0.622, 0.639], "by_temperature_w_per_m_k": {"100 K": 0.327, "150 K": 0.435, "200 K": 0.515, "250 K": 0.573, "300 K": 0.615, "400 K": 0.668, "500 K": 0.697, "600 K": 0.715}}, "dielectric_response": {"method": "Perturbation theory in r²SCAN+rVV10 by our DFT code, on a shifted 2×2×2 mesh, with the ions' part from the harmonic modes at Γ. One soft mode can dominate that part in a cell.", "known_error": "These weren't themselves checked against measurements. In 356 oxide cells both constants were a median 2% above those of a method in VASP, whose static constant erred by about 25% against measured oxides. That one was 1.6 to 1.8 times too high for five of nine films with much La or Zr, and only 0.4 to 0.6 of the four highest measured constants, those of Nb₂O₅, SrTa₂O₆, LaLuO₃ and a bismuth borate.", "electronic_dielectric_constant": 4.35, "static_dielectric_constant": 17.4, "mean_born_charges_e": {"Hf": 5.15, "O": -2.31, "Te": 4.21}}, "run_times": ["r²SCAN+rVV10 relaxation, perturbation theory with a field and Allen–Feldman sums in our DFT code (99 atoms): 803 s on 16 vCPUs (AMD EPYC)."]}